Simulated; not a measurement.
{"formula": "Sr3Cu4Si2", "space_group": "C2/m", "property": "Bader charges", "method": {"name": "r²SCAN, with Bader's analysis of the density", "program": "our DFT code", "known_error": "In our tests on over 100 crystals, our DFT code's and VASP's mean charges of an element differed by 0.01 e in the median, and by about 0.3 e at most, in perchlorates, where our DFT code's match a calculation with all the electrons."}, "notes": ["Sites are numbered by element in the order of the structure's list, and are given only where an element's atoms differ by 0.05 e or more.", "A Bader charge is not an oxidation state: in a salt it's usually smaller, and in an alloy it also counts how the atoms share the space.", "Our own script averages the atoms' charges, and gives any maximum of the density on a bond between two like atoms of a non-metal or metalloid to those atoms.", "Electrons between the atoms, as in an electride, count as an atom's unless the density has a maximum there."], "structure": {"cell": {"a": 10.892, "b": 4.2, "c": 8.518, "beta": 103.15}, "sites": [["Sr", "2a", 0, 0, 0], ["Sr", "4i", 0.377, 0, 0.619], ["Cu", "4i", 0.0911, 0, 0.6503], ["Cu", "4i", 0.2516, 0, 0.9216], ["Si", "4i", 0.3207, 0, 0.2153]], "relaxed_in": "r²SCAN", "starting_structure": "a calculated one from the Alexandria database"}, "values": {"mean_charges_e": {"Sr": 1.28, "Cu": -0.55, "Si": -0.82}, "charges_of_unlike_sites_e": {"Sr1": 1.32, "Sr2": 1.26, "Cu1": -0.7, "Cu2": -0.4}, "mean_basin_volumes_Å3": {"Sr": 20.4, "Cu": 19.3, "Si": 25.8}}, "ground_state": {"method": "r²SCAN", "program": "our DFT code", "energy_above_hull_meV_per_atom": 45, "magnetic_order": "none"}, "run_times": {"this_property": ["Our DFT code, r²SCAN single point with Bader charges (9 atoms, 480 k-points): 15 s on 16 vCPUs (AMD EPYC)."]}}